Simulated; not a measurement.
{"property": "hyperfine couplings of a paramagnetic defect, as ESR and ENDOR would see them", "host": "wurtzite AlN", "formula": "AlN", "defect": "C on a site of N", "symbol": "C_N", "charge": 2, "spin_S": "1/2", "method": "Every coupling is calculated by DFT, and not measured, in the plane-wave PAW program VASP 6.6.1 (a patched build), with the tensors as in Szász, Hornos, Marsman and Gali (Phys. Rev. B 88, 075202). Each is under its method's name: the screened hybrid HSE06; DD-PBE0, an unscreened hybrid with a share of 1/ε∞ = 0.236 of exact exchange (with ε∞ from r²SCAN in our DFT code); the meta-GGA r²SCAN; or the GGA PBEsol. With less exact exchange a trapped carrier tends to spread further. The cell has 160 sites, on r²SCAN's lattice from our DFT code, with the Γ point alone, a cutoff of 400 eV and the PAW files Al_GW, C and N. The starting structure and the spin came from an earlier search over sites, shapes and spins, in r²SCAN and HSE06 in our DFT code. HSE06 relaxed it at that spin, aiming at forces under 0.05 eV/Å. Each method was then made self-consistent at that one structure and spin, from HSE06's orbitals. To show the one k-point's error, which is probably smaller in the hybrids, PBEsol was also run on a 2×2×2 Monkhorst–Pack mesh. The contact term includes VASP's perturbative term for the core's polarisation at C and N, which VASP finds with a GGA's potential in every method. It leaves out the frozen core's polarisation at Al. The calculation is scalar-relativistic, with no spin–orbit coupling, and so has no g shift and no orbital term. It has no vibrations either. Nuclear spins, moments and abundances are from EasySpin's table, after Stone (IAEA INDC(NDS)-0658 and 0650).", "lab_check": "For nuclei other than transition-metal guests' own, the method passed its check against 73 measured couplings of 45 centres: HSE06's median error in a coupling's size was 7%, with 65 within 30%. DD-PBE0's was 7%, r²SCAN's 10% and PBEsol's 19%. HSE06's median error in 16 measured quadrupole couplings' sizes was 8%, and 58 of 71 centres had the point group of their source's model. Signs weren't checked, and many of the measured values were read from abstracts or from others' tables. Another 8 measured centres have no finished calculation.", "known_error": "In tests in HSE06 on a few centres, the largest coupling of the atom with the most spin changed by up to 7% in a cell twice as large (5 centres, in SiC, AlN, Si₃N₄ and HfO₂), by up to 3% with a higher cutoff and finer grids (9 centres), and by under 1% when relaxed further (10). In the first two of those tests, weaker couplings changed by up to 11% and 6%. All of those were at the Γ point. For five more centres in smaller cells of InGaZnO₄, In₂O₃ and ZnO, three of them at a mean-value point, the higher cutoff and finer grids changed none by over 4%. In narrower gaps the spin reaches further, and the errors are larger: for Se⁺ in Si, in PBEsol, 512 sites on a mesh changed the nearest Si's coupling by about 20%, and a weaker one by over a factor of two. Each PAW file was tested on a few small radicals or free ions, against all-electron X2C in PySCF in the same functional, with the coupling's operator by our own code. Each isotope below has VASP's error in a for the worst test with s-like spin, and for the worst with pure p or d spin, whose a comes from polarisation alone, where there was such a test. Those errors are percentages of the all-electron HSE06 value, and a positive one lies on the side away from zero. With p or d spin, much of r²SCAN's and PBEsol's difference from HSE06 in a is this error in the core's treatment, so b and the atoms' spins compare the functionals more fairly. The field gradients weren't tested in that way. Quadrupole couplings of B, Zn, Ga, Ge and In may be somewhat off. Searching 61 defects again, with three times the random moves, found a lower state at 7 of their 183 stable charges (4%).", "definitions": "Couplings are for H = S·A·I, with the state's whole spin S, and include the sign of the isotope's magnetic moment. The isotropic part a is the contact term. The axial part b is half of the dipolar principal value of largest size, so an axial tensor has a + 2b along its axis and a − b across it. At g = 2, 28.0 MHz splits a line by 1 mT. Vzz is the electric field gradient's principal value of largest size, and η is |Vxx − Vyy|/|Vzz|. In the methods other than HSE06, b and Vzz are from the principal values whose axes lie nearest to HSE06's. An atom's spin is the net spin, in electrons, of all the space that is nearer to it than to any other atom, so a vacancy's is shared among its neighbours. The parts by angular momentum are those within its PAW sphere, which misses much of a diffuse orbital and can take in some of a neighbour's. Places are in Å from the defect's middle. They and the axes are in the Cartesian frame of the primitive cell below. A small v is a vacancy.", "notes": ["In the search this charge was never the lowest, at any Fermi level in the gap, so it would be seen only out of equilibrium, as after light or irradiation.", "Another state, with S = 3/2, was relaxed too, and in HSE06 lies 0.06 eV below this one, which is too close to tell which is the ground state.", "The quadrupole coupling of Al may be somewhat too small, through its PAW file."], "structure_in_HSE06": {"in_words": "One C lies 0.61 Å from a 4-fold site of N, with 1 N at 1.59 Å and 4 Al at 1.95 to 2.30 Å. Of the host's other atoms, these have drawn together: Al–N from 3.08 to 2.26 Å. Of the host's other atoms, these have drawn apart: Al–N from 1.90 to 3.41 Å.", "atoms_as_element_x_y_z_spin": ["C 0.00 0.00 0.00 0.61", "N 0.85 0.49 -1.24 0.09", "Al 1.38 0.80 1.12 0.01", "Al -0.63 -0.36 -1.86 0.00", "Al -0.34 -2.06 0.95 0.05", "Al -1.95 0.74 0.95 0.05", "Al 1.15 0.67 -4.64 0.00"]}, "spin_on_all_atoms_by_element": {"HSE06": {"Al": 0.14, "C": 0.61, "N": 0.25}, "DD-PBE0": {"Al": 0.15, "C": 0.61, "N": 0.25}, "r²SCAN": {"Al": 0.14, "C": 0.6, "N": 0.26}, "PBEsol": {"Al": 0.16, "C": 0.54, "N": 0.3}, "PBEsol on the mesh": {"Al": 0.16, "C": 0.54, "N": 0.3}}, "isotopes": {"¹³C": {"I": "1/2", "γ/2π_MHz/T": 10.708, "natural_abundance_percent": 1.07, "tests_on_radicals": {"with s-like spin": {"all_electron_a_in_HSE06_MHz": 288, "VASP's_error_percent": {"HSE06": 1, "r²SCAN": 9, "PBEsol": 5}}, "with pure p spin": {"all_electron_a_in_HSE06_MHz": 83.2, "VASP's_error_percent": {"HSE06": 5, "r²SCAN": 40, "PBEsol": 19}}, "VASP's_error_in_b_in_HSE06_percent": 3}}, "²⁷Al": {"I": "5/2", "γ/2π_MHz/T": 11.103, "Q_barn": 0.1466, "natural_abundance_percent": 100.0, "tests_on_radicals": {"with s-like spin": {"all_electron_a_in_HSE06_MHz": 640, "VASP's_error_percent": {"HSE06": -1, "r²SCAN": -5, "PBEsol": 0}}, "with pure p spin": {"all_electron_a_in_HSE06_MHz": -118, "VASP's_error_percent": {"HSE06": 4, "r²SCAN": 11, "PBEsol": -4}}, "VASP's_error_in_b_in_HSE06_percent": 0}}, "¹⁴N": {"I": "1", "γ/2π_MHz/T": 3.078, "Q_barn": 0.02044, "natural_abundance_percent": 99.632, "tests_on_radicals": {"with s-like spin": {"all_electron_a_in_HSE06_MHz": 127, "VASP's_error_percent": {"HSE06": 2, "r²SCAN": 13, "PBEsol": 5}}, "with pure p spin": {"all_electron_a_in_HSE06_MHz": 26.2, "VASP's_error_percent": {"HSE06": 6, "r²SCAN": 67, "PBEsol": 22}}, "VASP's_error_in_b_in_HSE06_percent": 3}}}, "about_the_shells": "No symmetry was imposed on the runs. The approximate point group has those of the crystal's operations that keep the nearby atoms within 0.07 Å (0.2 Å in a flexible network, if its bonds match), and the main spins and their couplings within 15%, in HSE06 or on a mesh if one was run. Spins and tensors are averaged over it, since the supercell and its k-point often have less symmetry than the defect. Where they split like nuclei by more than that, the group found is too low. A shell is the nuclei of one element that lie about as far from the defect's middle and whose principal values match within about 5% of the largest, by symmetry or by chance. Its values are their mean, and its place, neighbours and axis are those of one of them. Only the defect's own atoms, those with the most spin and the most strongly coupled are given, and none that lies nearly as close to the defect's image in the next cell. The values are for one frozen structure, whose spin can be gathered on fewer atoms than ESR finds. A real centre that hops or tunnels between like distortions shows their average, and one on another of the host's sites may differ.", "approximate_point_group": "Cs", "shells": [{"nucleus": "¹³C", "count": 1, "role": "the defect's own and the one with the most spin in HSE06", "place_Å": "0.00 0.00 0.00", "neighbours": "1 N at 1.59 Å and 4 Al at 1.95 to 2.30 Å", "spin_on_each_atom": {"HSE06": 0.607, "DD-PBE0": 0.606, "r²SCAN": 0.603, "PBEsol": 0.54, "PBEsol on the mesh": 0.539}, "spin_in_its_sphere_in_HSE06": {"s": 0.017, "p": 0.303}, "isotropic_a_MHz": {"HSE06": 46.6, "DD-PBE0": 45.2, "r²SCAN": 105, "PBEsol": 38.2, "PBEsol on the mesh": 37.4}, "core's_part_of_a_in_HSE06_MHz": -63.5, "axial_b_MHz": {"HSE06": 55.9, "DD-PBE0": 55.9, "r²SCAN": 57.7, "PBEsol": 49.4, "PBEsol on the mesh": 49.3}, "principal_values_in_HSE06_MHz": [158, -9.8, -8.95], "axis_of_b_in_HSE06": "-0.50 0.87 0.00"}, {"nucleus": "²⁷Al", "count": 2, "place_Å": "-1.95 0.74 0.95", "from_the_nearest_atom_with_the_most_spin_Å": 2.3, "neighbours": "3 N at 1.84 to 1.89 Å and 1 C at 2.30 Å", "spin_on_each_atom": {"HSE06": 0.052, "DD-PBE0": 0.052, "r²SCAN": 0.049, "PBEsol": 0.05, "PBEsol on the mesh": 0.051}, "spin_in_its_sphere_in_HSE06": {"s": 0.003, "p": 0.017, "d": 0.007}, "isotropic_a_MHz": {"HSE06": 25.2, "DD-PBE0": 25.5, "r²SCAN": 28.1, "PBEsol": 30.5, "PBEsol on the mesh": 32.2}, "axial_b_MHz": {"HSE06": 8.32, "DD-PBE0": 8.32, "r²SCAN": 7.86, "PBEsol": 7.66, "PBEsol on the mesh": 7.7}, "principal_values_in_HSE06_MHz": [41.8, 17.1, 16.6], "axis_of_b_in_HSE06": "0.84 -0.36 -0.40", "quadrupole_coupling_eQVzz/h_MHz": {"HSE06": 16.8, "DD-PBE0": 16.8, "r²SCAN": 15.9, "PBEsol": 15.6, "PBEsol on the mesh": 15.6}, "η_in_HSE06": 0.34}, {"nucleus": "²⁷Al", "count": 2, "place_Å": "1.11 2.48 -1.32", "from_the_nearest_atom_with_the_most_spin_Å": 3.02, "neighbours": "4 N at 1.86 to 2.01 Å", "spin_on_each_atom": {"HSE06": 0.013, "DD-PBE0": 0.013, "r²SCAN": 0.014, "PBEsol": 0.015, "PBEsol on the mesh": 0.015}, "spin_in_its_sphere_in_HSE06": {"s": 0.003, "p": 0.006, "d": 0.002}, "isotropic_a_MHz": {"HSE06": 23.6, "DD-PBE0": 23.8, "r²SCAN": 25.6, "PBEsol": 24.4, "PBEsol on the mesh": 24.3}, "axial_b_MHz": {"HSE06": 3.16, "DD-PBE0": 3.19, "r²SCAN": 3.15, "PBEsol": 3.47, "PBEsol on the mesh": 3.46}, "principal_values_in_HSE06_MHz": [29.9, 20.7, 20.0], "axis_of_b_in_HSE06": "0.18 0.98 0.07", "quadrupole_coupling_eQVzz/h_MHz": {"HSE06": 10.5, "DD-PBE0": 10.6, "r²SCAN": 10.1, "PBEsol": 10.3, "PBEsol on the mesh": 10.2}, "η_in_HSE06": 0.4}, {"nucleus": "²⁷Al", "count": 1, "place_Å": "1.38 0.80 1.12", "from_the_nearest_atom_with_the_most_spin_Å": 1.95, "neighbours": "3 N at 1.85 to 1.88 Å and 1 C at 1.95 Å", "spin_on_each_atom": {"HSE06": 0.006, "DD-PBE0": 0.006, "r²SCAN": 0.003, "PBEsol": 0.007, "PBEsol on the mesh": 0.007}, "spin_in_its_sphere_in_HSE06": {"s": -0.002, "p": -0.004, "d": 0.003}, "isotropic_a_MHz": {"HSE06": -21.2, "DD-PBE0": -21.0, "r²SCAN": -23.5, "PBEsol": -17.2, "PBEsol on the mesh": -16.9}, "axial_b_MHz": {"HSE06": -0.37, "DD-PBE0": -0.37, "r²SCAN": -0.33, "PBEsol": -0.38, "PBEsol on the mesh": -0.39}, "principal_values_in_HSE06_MHz": [-21.9, -21.1, -20.6], "axis_of_b_in_HSE06": "0.76 0.44 -0.49", "quadrupole_coupling_eQVzz/h_MHz": {"HSE06": 5.19, "DD-PBE0": 5.19, "r²SCAN": 4.8, "PBEsol": 4.93, "PBEsol on the mesh": 4.95}, "η_in_HSE06": 0.04}, {"nucleus": "¹⁴N", "count": 1, "place_Å": "0.85 0.49 -1.24", "from_the_nearest_atom_with_the_most_spin_Å": 1.59, "neighbours": "1 C at 1.59 Å and 3 Al at 1.81 to 2.01 Å", "spin_on_each_atom": {"HSE06": 0.09, "DD-PBE0": 0.091, "r²SCAN": 0.091, "PBEsol": 0.104, "PBEsol on the mesh": 0.105}, "spin_in_its_sphere_in_HSE06": {"s": 0.002, "p": 0.057}, "isotropic_a_MHz": {"HSE06": 1.9, "DD-PBE0": 1.71, "r²SCAN": 6.88, "PBEsol": 0.6, "PBEsol on the mesh": 0.59}, "core's_part_of_a_in_HSE06_MHz": -4.68, "axial_b_MHz": {"HSE06": 5.48, "DD-PBE0": 5.5, "r²SCAN": 5.26, "PBEsol": 5.75, "PBEsol on the mesh": 5.81}, "principal_values_in_HSE06_MHz": [12.9, -3.97, -3.19], "axis_of_b_in_HSE06": "-0.50 0.87 0.00", "quadrupole_coupling_eQVzz/h_MHz": {"HSE06": 4.5, "DD-PBE0": 4.5, "r²SCAN": 4.59, "PBEsol": 4.13, "PBEsol on the mesh": 4.1}, "η_in_HSE06": 0.37}, {"nucleus": "²⁷Al", "count": 1, "place_Å": "-0.63 -0.36 -1.86", "from_the_nearest_atom_with_the_most_spin_Å": 2.0, "neighbours": "3 N at 1.81 Å and 1 C at 2.00 Å", "spin_on_each_atom": {"HSE06": -0.002, "DD-PBE0": -0.002, "r²SCAN": -0.004, "PBEsol": 0.0, "PBEsol on the mesh": 0.0}, "spin_in_its_sphere_in_HSE06": {"s": -0.001, "p": -0.004}, "isotropic_a_MHz": {"HSE06": -10.6, "DD-PBE0": -10.6, "r²SCAN": -12.5, "PBEsol": -9.42, "PBEsol on the mesh": -9.42}, "axial_b_MHz": {"HSE06": 0.91, "DD-PBE0": 0.91, "r²SCAN": 0.85, "PBEsol": 0.79, "PBEsol on the mesh": 0.79}, "principal_values_in_HSE06_MHz": [-12.2, -10.8, -8.77], "axis_of_b_in_HSE06": "0.57 0.33 0.75", "quadrupole_coupling_eQVzz/h_MHz": {"HSE06": 18.7, "DD-PBE0": 18.6, "r²SCAN": 17.7, "PBEsol": 17.3, "PBEsol on the mesh": 17.4}, "η_in_HSE06": 0.52}, {"nucleus": "¹⁴N", "count": 2, "place_Å": "-1.91 2.49 0.39", "from_the_nearest_atom_with_the_most_spin_Å": 3.16, "neighbours": "4 Al at 1.84 to 1.91 Å", "spin_on_each_atom": {"HSE06": 0.042, "DD-PBE0": 0.042, "r²SCAN": 0.044, "PBEsol": 0.048, "PBEsol on the mesh": 0.047}, "spin_in_its_sphere_in_HSE06": {"s": 0.003, "p": 0.03}, "isotropic_a_MHz": {"HSE06": 5.79, "DD-PBE0": 5.74, "r²SCAN": 6.89, "PBEsol": 4.69, "PBEsol on the mesh": 4.84}, "core's_part_of_a_in_HSE06_MHz": -2.17, "axial_b_MHz": {"HSE06": 2.33, "DD-PBE0": 2.33, "r²SCAN": 2.5, "PBEsol": 2.53, "PBEsol on the mesh": 2.5}, "principal_values_in_HSE06_MHz": [10.4, 3.48, 3.46], "axis_of_b_in_HSE06": "-0.58 0.81 0.04", "quadrupole_coupling_eQVzz/h_MHz": {"HSE06": -0.37, "DD-PBE0": -0.37, "r²SCAN": -0.38, "PBEsol": -0.37, "PBEsol on the mesh": -0.36}, "η_in_HSE06": 0.98}, {"nucleus": "²⁷Al", "count": 2, "place_Å": "-3.49 3.38 1.00", "from_the_nearest_atom_with_the_most_spin_Å": 4.96, "neighbours": "4 N at 1.88 to 1.91 Å", "spin_on_each_atom": {"HSE06": 0.004, "DD-PBE0": 0.004, "r²SCAN": 0.005, "PBEsol": 0.005, "PBEsol on the mesh": 0.005}, "spin_in_its_sphere_in_HSE06": {"s": 0.001, "p": 0.002, "d": 0.001}, "isotropic_a_MHz": {"HSE06": 6.33, "DD-PBE0": 6.48, "r²SCAN": 7.43, "PBEsol": 6.92, "PBEsol on the mesh": 7.62}, "axial_b_MHz": {"HSE06": 1.21, "DD-PBE0": 1.21, "r²SCAN": 1.31, "PBEsol": 1.4, "PBEsol on the mesh": 1.39}, "principal_values_in_HSE06_MHz": [8.74, 5.13, 5.11], "axis_of_b_in_HSE06": "0.84 -0.40 -0.36", "quadrupole_coupling_eQVzz/h_MHz": {"HSE06": -2.29, "DD-PBE0": -2.29, "r²SCAN": -2.25, "PBEsol": -2.25, "PBEsol on the mesh": -2.2}, "η_in_HSE06": 0.89}], "agreement_between_methods": {"about": "Each is against HSE06. The overlap is 1 − Σ|s − s′|/Σ(|s| + |s′|) over all atoms, and is 1 where their spins are the same. The counts and the mean are over the shells above that have a principal value of 5 MHz or more in HSE06, and the mean is of the changes' sizes, in the principal value whose axis lies nearest to that of HSE06's largest. DD-PBE0 has nearly HSE06's share of exact exchange in this host, so their agreement is little test.", "DD-PBE0": {"overlap_of_the_atoms'_spins": 1.0, "shells_with_the_same_sign_of_a": "8 of 8", "same_strongest_shell": true, "mean_change_in_the_largest_principal_value_percent": 1}, "r²SCAN": {"overlap_of_the_atoms'_spins": 0.98, "shells_with_the_same_sign_of_a": "8 of 8", "same_strongest_shell": true, "mean_change_in_the_largest_principal_value_percent": 18}, "PBEsol": {"overlap_of_the_atoms'_spins": 0.93, "shells_with_the_same_sign_of_a": "8 of 8", "same_strongest_shell": true, "mean_change_in_the_largest_principal_value_percent": 10}}, "host_crystal": {"space_group": "P6_3mc", "primitive_cell_Å": ["3.1071 0.0000 0.0000", "-1.5536 2.6908 0.0000", "0.0000 0.0000 4.9789"], "supercell_matrix": [[-4, 0, 0], [1, -2, 2], [2, 5, 0]], "nearest_image_Å": 12.4}, "run_times": ["a rough start in PBEsol or PBEsol+U, an HSE06 relaxation, and the couplings in HSE06 and then in the three other methods, and in PBEsol on a mesh, in VASP (160 atoms): 3,552 s on 16 vCPUs (AMD EPYC).", "a rough start in PBEsol or PBEsol+U and an HSE06 relaxation of the other state, in VASP (160 atoms): 935 s on 16 vCPUs (AMD EPYC)."]}